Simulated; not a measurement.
{"formula": "Na2PdO2", "space_group": "Immm", "property": "point defect", "of": {"defect": "interstitial Pd"}, "method": {"name": "DD-RSH-CAM supercell at one k-point, with the atoms held where r²SCAN left them after a search in PBEsol, and corrected for its size", "program": "VASP 6.6.1, with our DFT code for the band gap and the permittivities, and pydefect 0.10.1 for the correction"}, "notes": ["Charges from +4 to 0 were calculated, in a supercell of 60 atoms whose images lie 9.5 Å apart. There, at one mean-value k-point, away from Γ, VASP relaxed ten defect structures with PBEsol, and then, with r²SCAN, the best at each charge that the defect held. A relaxation stops, often at its first step in the second functional, once it is predicted to gain under 4 meV more in the first or 8 meV in the second, and that gain is counted. One that runs out of steps may have up to 50 meV left. The size correction (after Kumagai and Oba) uses a static permittivity of 5.4 to 10.6 by axis.", "Each charge's spin was chosen at a k-point that splits degenerate levels, and in PBEsol unless another came close there, so a higher one may be the true one. Only its likeliest places were calculated, so a lower one may have been missed. Only the nearest neighbours are listed, so longer bonds may be left out.", "The remaining notes are on the crystal's structure and ground state.", "In our tests on compounds of Rh, Ir, Pd, Pt or Au with oxygen or a halogen, the gap in r²SCAN was typically 30 to 50% narrower than HSE06's, which may itself be too wide."], "caution": "Some of these results are doubtful; see the notes after them.", "values": {"host_band_gap_eV": 4.86, "stable_charges": [1, 0], "further_charges_may_be_stable": true, "transition_levels": [{"charges": "+1/0", "above_valence_band_eV": 1.54, "below_conduction_band_eV": 3.32}]}, "structure": {"cell": {"a": 3.071, "b": 4.549, "c": 9.63}, "sites": [["Na", "4i", 0, 0, 0.3201], ["Pd", "2a", 0, 0, 0], ["O", "4j", 0.5, 0, 0.14]], "relaxed_in": "r²SCAN", "starting_structure": "a calculated one, made by putting other elements into a structure from the Materials Project or the Crystallography Open Database and relaxing it with the learned potential PET-OMat"}, "ground_state": {"method": "r²SCAN", "program": "our DFT code", "energy_above_hull_meV_per_atom": 0, "magnetic_order": "none"}, "notes_on_the_results": {"notes": ["VASP then ran DD-RSH-CAM on three of the defect's structures and on the perfect cell, with the atoms held. Those are the states that were stable in r²SCAN or might become so, with any other spin that lay lowest in PBEsol but that neither of the two could hold, and the hybrid hasn't tested any other charge. The valence-band top is the perfect cell's highest level, moved by r²SCAN's step from its k-point to the true top, and the gap of 4.9 eV is DD-RSH-CAM's by our DFT code. DD-RSH-CAM's share of exact exchange falls from 100% at short range to 24% at long range, which is the inverse of the crystal's electronic permittivity, and is half way between at 0.4 Å. Where a band edge is made of d levels whose shell isn't full, DD-RSH-CAM's gap can be far too wide: by 1 to 3 eV in the monoxides from MnO to NiO (Liu et al., 2020, J. Phys.: Condens. Matter 32, 015502). In our tests it is 0.7 eV too wide in TiO₂, whose shell is empty, and in LiCoO₂, whose cobalt has no moment, it is 6.5 eV where HSE06 gives 4.2.", "As the Fermi level rises through the gap, the defect's charge goes from +1 to 0. (+1/0) lies 1.54 eV above the valence-band top and 3.32 eV below the conduction-band bottom. No negative state was found to be stable in the gap.", "Counting from the valence-band top, the study from r²SCAN's energies, in HSE06's gap of 3.1 eV, has (+1/0) at 0.40 eV. That puts (+1/0) 2.71 eV below HSE06's conduction-band bottom.", "At a charge of +1, with one unpaired electron and 77% of the atoms' spin on one Pd, it has 2 O at 2.00 Å, and 2 Na atoms have moved 0.9 to 1.2 Å away from it. At a charge of 0, it has 4 Na at 2.50 Å and 2 Pd at 2.51 Å.", "At a charge of +2, DD-RSH-CAM leaves a force of 1.8 eV/Å, net of any in the perfect cell, on an atom of a localised state that misses being stable by 0.46 eV, so that state might gain up to some tenths of an eV by relaxing.", "Where Pd has a partly filled d or f shell, its levels are less sure, since its structures and spins come from semilocal functionals, and a hybrid too can misplace such a shell. No run was made at a negative charge, since the search stops where PBEsol shows no level of the defect's own for more electrons, so such a state isn't ruled out."], "on_the_method": {"known_error": "This sort of defect wasn't checked systematically, but donors' levels deeper than 0.1 eV were 0.4 eV from measured ones on average, and anion vacancies' 0.2 eV."}}, "run_times": {"this_property": ["Our DFT code, r²SCAN DFPT permittivity and Born charges with their ground state (5 atoms, 240 k-points, further k-points of its own for the field's response): 21 s on 4 vCPUs (Intel Xeon).", "Our DFT code, RPA@r²SCAN dielectric matrix at one q-point with its ground state (5 atoms, 9 k-points, 604 empty bands, 150 eV screening cutoff): 6 s on 4 vCPUs (Intel Xeon).", "Our DFT code, DD-RSH-CAM single point (5 atoms, 135 k-points): 11 s on 16 vCPUs (AMD EPYC).", "Our DFT code, DD-RSH-CAM's screened stand-in single point with band energies (5 atoms, 135 k-points, bands at 7 k-points): 81 s on 16 vCPUs (Intel Xeon).", "Our DFT code, r²SCAN single point (5 atoms, 135 k-points): 7 s on 4 vCPUs (Intel Xeon).", "Our DFT code, HSE06 single point with band energies (5 atoms, 135 k-points, bands at 7 k-points): 34 s on 16 vCPUs (Intel Xeon).", "Our DFT code, r²SCAN single point with band energies (5 atoms, 384 k-points, bands at 4 k-points): 8 s on 4 vCPUs (Intel Xeon).", "Our DFT code, r²SCAN DFPT Γ-point phonons, permittivity and Born charges with their ground state (5 atoms, 240 k-points, further k-points of its own for the field's response): 12 s on 16 vCPUs (Intel Xeon).", "pydefect, finite-size charge corrections, 12 runs: 2 to 3 s each on 4 vCPUs, summing to 26 s.", "Its runs, timed or not, include those on the perfect crystal, and the semilocal search for the defect's structures."]}}